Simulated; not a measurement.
{"formula": "HfTaCo", "space_group": "Ima2", "property": "orbital make-up of the electronic states", "method": {"name": "r²SCAN, with Löwdin's projections of the states", "program": "our DFT code", "known_error": "In our tests on 61 crystals, our DFT code and VASP agreed within 0.05 eV on a centre and 1 point on a share nine times in ten, but another choice of orbitals often changes a share by 10 to 60% of itself, and typically moves a centre by 0.1 eV, or by 0.3 for an early metal's d and 0.7 for a metal's p."}, "notes": ["Our DFT code projects the states on free atoms' orbitals, made orthogonal by Löwdin's method, and our own script averages over energy, so counts and shares are approximate.", "A shell's centre is the mean energy of the middle 80% of its filled states, over all its element's atoms, and its marks are the means around their 10% and 90% points. Its count includes its share of the bonds, so a formally empty shell has one too.", "Energies are from the Fermi level, and states are counted down to −12 eV, or −17 for Hf 5d and Ta 5d. A shell may have gaps between its marks, so its centre is a mean and needn't be a level. Weight in a distant band can pull a mark far out, and the centre too.", "Densities of states are of both spins, and are converged to about 5%, except beside narrow peaks and in dips. Those at the Fermi level are averaged over about 0.1 eV, so beside a steep edge they take in its tail.", "The rest of the states lies in shells that aren't named, such as most elements' outer s, or in no orbital, as between the atoms. Most metals' empty p shells aren't projected on, so their neighbours' counts and shares take in part of that weight.", "These states are calculated without spin–orbit coupling, which would split Hf 5d and Ta 5d.", "The remaining notes are on the crystal's structure and ground state.", "r²SCAN puts the magnetic metals Cr, Fe and Co too low in energy beside many of their compounds, so one that has been made can seem unstable, most of all where that element is among its competing phases."], "values": {"filled_shells": {"Hf 5d": {"electrons_per_atom": 3.1, "centre_eV": -2.05, "lower_mark_eV": -4.2, "upper_mark_eV": -0.3}, "Ta 5d": {"electrons_per_atom": 4.0, "centre_eV": -1.98, "lower_mark_eV": -4.1, "upper_mark_eV": -0.3}, "Co 3d": {"electrons_per_atom": 7.9, "centre_eV": -2.01, "lower_mark_eV": -3.4, "upper_mark_eV": -0.7}}, "states_at_the_fermi_level_per_eV_per_atom": 0.92, "mean_states_per_eV_per_atom_in_ranges_from_the_fermi_level": {"−1.5 to 0 eV": 1.3, "−0.3 to 0 eV": 1.27, "0 to 0.3 eV": 0.72, "0 to 1.5 eV": 0.88}, "shares_at_the_fermi_level_percent": {"Ta 5d": 33, "Hf 5d": 29, "Co 3d": 25, "the rest": 13}, "states_at_the_fermi_level_per_eV_per_atom_of_its_element": {"Hf 5d": 0.79, "Ta 5d": 0.91, "Co 3d": 0.69}}, "structure": {"cell": {"a": 5.192, "b": 6.23, "c": 6.058}, "sites": [["Hf", "4b", 0.25, 0.1599, 0], ["Ta", "4b", 0.25, 0.6724, 0.1702], ["Co", "4a", 0, 0, 0.3458]], "relaxed_in": "r²SCAN", "starting_structure": "a calculated one from the Open Quantum Materials Database"}, "ground_state": {"method": "r²SCAN", "program": "our DFT code", "energy_above_hull_meV_per_atom": 134, "magnetic_order": "none"}, "notes_on_the_results": {"notes": ["Within 1.5 eV of the Fermi level the density of states, per eV and atom and averaged over about 0.1 eV, is highest (1.63) at the lower end of that range. Within 1.5 eV of the Fermi level it is lowest (0.71) at +0.20 eV.", "The remaining notes are on the crystal's structure and ground state.", "Another structure of this formula, one from OQMD in space group Fmmm, lies 29 meV per atom below the crystal."]}, "run_times": {"this_property": ["Our DFT code, r²SCAN single point with density of states (6 atoms, 9×9×9 k-mesh, 17×17×17 k-mesh for the density of states): 2.0 min on 16 vCPUs (Intel Xeon)."]}}